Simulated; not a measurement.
{"fragment": "Al(N(CH3)2)(C2H5)2", "formula": "AlC6H16N", "face": "D0₂₃-ZrAl₃(110)", "about": "Part of a network of reactions for the thermal atomic layer deposition of ZrAl3 on itself. The slab was cut from the crystal at rev-vdW-DF2's lattice (a = 4.007, c = 17.296 Å), and is 8.6 Å thick, with its lowest 57% of atoms held and Al outermost. In rev-vdW-DF2 it had the lowest surface energy of 26 endings of 5 low-index faces that aren't polar, each in its smallest cell, at chemical potentials midway between those of the film's equilibria with its two neighbouring solids. In rev-vdW-DF2's tests of this slab with Cl, CO and an adatom, a finer k-mesh than the energies' moved an energy of adsorption by up to 0.03 eV (1.9%), a wider cell (where the site was the same) by 0.01 eV (0.7%), and more held layers by 0.05 eV (3.6%), where the percentages are of those energies' mean size. The film is taken to be this form of the crystal, though it may grow in another, or be amorphous.", "method": "Plane-wave PAW DFT. rev-vdW-DF2 made the structures and vibrations, from starts that learned potentials proposed, and r²SCAN+rVV10, optB88-vdW and RPBE are single points on those structures. optB88-vdW is close kin to rev-vdW-DF2, so their agreement shows little, and RPBE has no dispersion, so it binds large fragments too weakly. A star marks what is adsorbed. Each fragment is alone in its cell on a clean face, where a film that grows is crowded and rough. Energies are electronic, with no zero-point energy unless they say so. The slab is Al66Zr18, with its lowest 48 atoms held, in a cell of 1.47 nm² by 27.5 Å, with a dipole correction. Its k-mesh is 2×2 shifted for structures and 3×3 shifted for energies, which are extrapolated from a Gaussian smearing of 0.2 eV. Each energy had a search for lower electronic states. rev-vdW-DF2's also tested for a magnet, and the other methods have spin only where it found one. Free molecules and solids were relaxed in rev-vdW-DF2 too, in cells and meshes of their own, and each method has one cutoff for them and the slab. Atoms count as bonded within 1.22 times the sum of their covalent radii plus 0.1 Å, and hollows of different stacking aren't told apart. Wavenumbers are with the slab held still, so by the reduced mass the stretch of a bond to one of its atoms is too low, by up to about half where that atom is much the lighter.", "search": "The learned potential PET-MAD relaxed 112 starts, which were made by docking it at random sites. It then tried 96 changes to the lowest. Another learned potential relaxed 144 more starts. DFT relaxed 5 of the proposed structures.", "known_errors": ["Against 9 binding energies of H, O and small molecules on Ru, Rh and Ir, derived from measurements, the mean absolute error was 0.33 eV (29% of the mean size) in rev-vdW-DF2, 0.49 (43%) in r²SCAN+rVV10, 0.33 (29%) in optB88-vdW and 0.29 (25%) in RPBE. In rev-vdW-DF2, all of them were too strong. RPBE's error is mostly that of NH₃ and two alkanes, which it binds too weakly or not at all. In rev-vdW-DF2, 7 differences between them of over 0.2 eV (0.61 on average) were 25% off, and 100% had the right sign. So rev-vdW-DF2 missed our pass mark (0.2 eV and 25%, with differences under 50% off and 85% right in sign). Trends between faces are barely tested. No measured case had a halogen, a precursor or a large ligand, or was on Mo or a compound.", "In all 26 whole reactions that were checked against tabulated enthalpies (of metal halides, carbonyls and RuO₄), all four methods put the way from the gaseous precursor to the film too far uphill, by a mean 1.6 to 1.9 eV a molecule (47% to 57% of the mean size). Their spread doesn't show this error, and how it's shared among the steps is unknown.", "A random 75 early fragments were searched again, about three times as hard and from another seed. In rev-vdW-DF2 that found a state over 0.1 eV lower (3% of a mean formation energy) in 6 of them, by at most 0.8 eV. The larger ones among them had had about 50 to 65 starts on PET-MAD, where later ones have 112."], "first_starts_that_became_something_else_on_PET-MAD": {"Al(N(CH3)2)(C2H5)* + C2H5*": 27}, "adsorption_energy_eV": {"reaction": "Al(N(CH3)2)(C2H5)2(g) → Al(N(CH3)2)(C2H5)2*", "rev-vdW-DF2": -2.13, "r²SCAN+rVV10": -2.36, "optB88-vdW": -2.13, "RPBE": -0.62, "range": "1.74 eV, 96% of their mean size (0.23 eV without RPBE)", "signs": "agree"}, "formation_energy_eV": {"reaction": "Al(solid) + 6 CH4(g) + NH3(g) → Al(N(CH3)2)(C2H5)2* + 5.5 H2(g)", "rev-vdW-DF2": 2.34, "r²SCAN+rVV10": 2.69, "optB88-vdW": 2.09, "RPBE": 4.71, "range": "2.62 eV, 89% of their mean size (0.60 eV without RPBE)", "signs": "agree"}, "desorption": {"about": "Whole, by detailed balance with an ideal gas, assuming that every collision sticks with no barrier, on 15 sites a nm². It may react sooner. The adsorbate's atoms vibrate harmonically on a rigid slab, with imaginary modes and those under 50 cm⁻¹ raised to that, which understates the entropy of what is loosely bound.", "°C": [200, 300, 400], "rev-vdW-DF2_zero_point_change_on_adsorbing_eV": 0.02, "free_energy_of_adsorption_at_10_Pa_eV": {"rev-vdW-DF2": [-0.58, -0.26, 0.05], "r²SCAN+rVV10": [-0.81, -0.49, -0.18], "optB88-vdW": [-0.57, -0.26, 0.05]}, "log10_rate_constant_per_s": {"rev-vdW-DF2": [-2.3, 1.5, 4.2], "r²SCAN+rVV10": [-4.7, -0.5, 2.5], "optB88-vdW": [-2.3, 1.5, 4.2], "range": [2.4, 2.0, 1.7]}, "unbound_at_this_structure_or_too_weakly_bound_for_a_rate_in": ["RPBE"]}, "in_rev-vdW-DF2": {"bonded": "Al to 2 Al and 1 Zr; C to 1 Al; N to 1 Al", "bonds_to_the_slab_Å": {"Al1–Al(s)": [2.62, 2.76], "Al1–Zr(s)": [3.02], "C9–Al(s)": [2.17], "N20–Al(s)": [1.99]}, "own_bonds_Å": {"Al1–C2": 2.0, "C2–C5": 1.53, "Al1–C9": 2.33, "C9–C12": 1.54, "Al1–N20": 2.02, "C16–N20": 1.48, "N20–C21": 1.48}, "bader_charge_e": -1.09, "bader_charges_e": {"Al1": 1.39, "C2": -0.64, "C5": 0.02, "C9": -0.78, "C12": 0.02, "C16": 0.3, "N20": -1.5, "C21": 0.29}, "work_function_eV": {"clean": 4.21, "with_it": 3.68}, "d_band_centre_of_the_bonded_atoms_when_clean_eV": 1.24, "largest_move_of_a_slab_atom_Å": 0.15, "wavenumbers_cm-1": "51 66 81 82 100 107 132 156 175 183 191 194 214 237 245 256 286 297 313 323 371 440 478 493 569 594 888 892 898 933 957 986 991 1024 1075 1100 1134 1152 1167 1191 1206 1216 1355 1357 1383 1390 1391 1411 1416 1421 1432 1437 1441 1443 1450 1455 2867 2882 2886 2888 2892 2904 2917 2926 2934 2935 2947 2951 2969 2976 2980 3013", "poses_and_their_eV_above_it_on_the_structures_mesh": [["Al to 2 Al and 1 Zr; C to 1 Al; N to 1 Al", 0.0], ["Al to 2 Al and 1 Zr; C to 1 Al; N to 1 Al", 0.03], ["Al to 2 Al and 1 Zr; N to 1 Al", 0.15]], "structure_Å": "Al1 0.00 0.00 1.57; C2 0.74 -1.11 3.05; H3 0.18 -2.06 3.08; H4 0.47 -0.58 3.99; C5 2.25 -1.42 3.06; H6 2.87 -0.51 3.05; H7 2.54 -2.01 3.94; H8 2.54 -2.02 2.18; C9 -2.23 -0.09 2.26; H10 -1.58 0.32 3.05; H11 -3.08 0.61 2.31; C12 -2.67 -1.50 2.70; H13 -3.70 -1.72 2.35; H14 -2.69 -1.61 3.79; H15 -2.02 -2.30 2.29; C16 -0.73 2.69 2.88; H17 -1.75 2.62 2.48; H18 -0.72 2.30 3.92; H19 -0.46 3.76 2.92; N20 0.21 1.95 2.02; C21 1.58 2.16 2.53; H22 2.32 1.64 1.90; H23 1.84 3.23 2.55; H24 1.67 1.77 3.56; Zr(s) 0.36 -0.18 -1.43; Al(s) -0.09 2.33 0.08; Al(s) -2.17 0.25 0.12"}, "doubts": ["Some of these results are doubtful; see the notes after them."], "notes_on_the_results": {"doubts": ["In DFT 1 of its 5 starts didn't stay whole, and the lowest of those became Al(N(CH3)2)(C2H5)* + C2H5*, so this minimum may be a high and short-lived one, whose energy is no guide to how strongly the face binds it."]}, "run_times": ["a search for a fragment's poses with the learned potential PET-MAD (108 atoms): 830 s on 16 vCPUs (Intel Xeon).", "relaxations with a learned potential, and not DFT (108 atoms): 38 s on one shared H100.", "rev-vdW-DF2 relaxation of a slab, 6 runs (84 to 108 atoms): 34 to 407 s each on 16 vCPUs (AMD EPYC, Intel Xeon).", "rev-vdW-DF2 single point on a slab, with a search for lower electronic states, 3 runs (84 to 108 atoms): 20 to 343 s each on 16 vCPUs (AMD EPYC).", "r²SCAN+rVV10 single point on a slab, with a search for lower electronic states, 2 runs (84 to 108 atoms): 112 to 314 s each on 16 vCPUs (AMD EPYC).", "optB88-vdW single point on a slab, with a search for lower electronic states, 2 runs (84 to 108 atoms): 71 to 123 s each on 16 vCPUs (AMD EPYC, Intel Xeon).", "RPBE single point on a slab, with a search for lower electronic states, 2 runs (84 to 108 atoms): 30 to 48 s each on 16 vCPUs (AMD EPYC, Intel Xeon).", "rev-vdW-DF2 force constants of an adsorbate by finite differences in the DFT code, 4 runs (108 atoms): 590 to 938 s each on 16 vCPUs (AMD EPYC, Intel Xeon)."]}